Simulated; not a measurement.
{"formula": "MgSO4", "space_group": "Pnma", "property": "point defect", "of": {"defect": "N on O's site", "site": ["O", "4c", 0.3529, 0.25, 0.4613]}, "method": {"name": "HSE06 supercell at one k-point, with the atoms held where r²SCAN left them after a search in PBEsol, and corrected for its size", "program": "VASP 6.6.1, with our DFT code for the band gap and the permittivities, and pydefect 0.10.1 for the correction"}, "notes": ["Charges from +1 to −1 were calculated, in a supercell of 96 atoms whose images lie 10.9 Å apart. There, at one mean-value k-point, away from Γ, VASP relaxed twelve defect structures with PBEsol, and then, with r²SCAN, the best at each charge that the defect held. A relaxation stops, often at its first step in the second functional, once it is predicted to gain under 4 meV more in the first or 8 meV in the second, and that gain is counted. One that runs out of steps may have up to 50 meV left. The size correction (after Kumagai and Oba) uses a static permittivity of 6.6 to 9.5 by axis. Of three sites it is on the one that is lowest at a charge of −1, by 0.00 and 0.21 eV in PBEsol. Its other charges were started only there, and on another site its levels may differ.", "Each charge's spin was chosen at a k-point that splits degenerate levels, and in PBEsol unless another came close there, so a higher one may be the true one. Only the nearest neighbours are listed, so longer bonds may be left out.", "The remaining notes are on the crystal's structure and ground state.", "The gap in r²SCAN is typically 20 to 30% too narrow, by our tests."], "caution": "Some of these results are doubtful; see the notes after them.", "structure": {"cell": {"a": 8.611, "b": 6.66, "c": 4.756}, "sites": [["Mg", "4a", 0, 0, 0], ["S", "4c", 0.1788, 0.25, 0.476], ["O", "4c", 0.1244, 0.25, 0.7728], ["O", "4c", 0.3529, 0.25, 0.4613], ["O", "8d", 0.1249, 0.0674, 0.3367]], "relaxed_in": "r²SCAN", "starting_structure": "a measured one from the Crystallography Open Database"}, "values": {"host_band_gap_eV": 7.84, "stable_charges": [1, 0, -1], "transition_levels": [{"charges": "+1/0", "above_valence_band_eV": 1.05, "below_conduction_band_eV": 6.79}, {"charges": "0/-1", "above_valence_band_eV": 2.97, "below_conduction_band_eV": 4.87}]}, "ground_state": {"method": "r²SCAN", "program": "our DFT code", "energy_above_hull_meV_per_atom": 5, "magnetic_order": "none"}, "notes_on_the_results": {"notes": ["VASP then ran HSE06 on three of the defect's structures and on the perfect cell, with the atoms held. Those are the states that were stable in r²SCAN or might become so, and the hybrid hasn't tested any other charge. The valence-band top is the perfect cell's highest level, moved by r²SCAN's step from its k-point to the true top, and the gap of 7.8 eV is HSE06's by our DFT code.", "As the Fermi level rises through the gap, the defect's charge goes from +1 to 0, then −1. (+1/0) lies 1.05 eV above the valence-band top and 6.79 eV below the conduction-band bottom. (0/−1) lies 2.97 eV above the valence-band top and 4.87 eV below the conduction-band bottom.", "Counting from the valence-band top, the study from r²SCAN's energies, in the same gap, has (+1/0) at 1.16 eV; (0/−1) at 3.02 eV.", "At a charge of −1, it has 1 S at 1.47 Å and 2 Mg at 2.02 Å, where O had 1 S at 1.50 Å and 2 Mg at 2.10 Å. At a charge of 0, with one unpaired electron and 76% of the atoms' spin on one N, it has 1 S at 1.57 Å and 2 Mg at 2.12 Å, where O had 1 S at 1.50 Å and 2 Mg at 2.10 Å. At a charge of +1, with two unpaired electrons and 72% of the atoms' spin on one N, it has 1 S at 1.61 Å and 2 Mg at 2.33 Å, where O had 1 S at 1.50 Å and 2 Mg at 2.10 Å.", "At a charge of +1, HSE06 leaves a force of 1.1 eV/Å, net of any in the perfect cell, on an atom, so that state might gain up to some tenths of an eV by relaxing.", "In the study in r²SCAN, the last hole at a charge of +1 is bound hardly more deeply, if at all, than one that traps itself in the perfect crystal, which gains 1.04 eV with its self-interaction avoided. So it may belong or pass to the host, and that charge may not be stable. HSE06 often makes so wide a gap too narrow, by a few tenths of an eV or, in the widest, by over 2 eV, so levels may lie further from one edge or both than is given, and one just inside the true gap may be missed.", "The remaining notes are on the crystal's structure and ground state.", "The crystal lies 5 meV per atom above another structure of this formula, a measured one (COD 2300128) in space group Cmcm."], "on_the_method": {"known_error": "Only two deep acceptors' levels were checked, which were 0.06 and 0.13 eV deeper than measured."}}, "run_times": {"this_property": ["Our DFT code, r²SCAN single point (24 atoms, 36 k-points): 7 s on 4 vCPUs (Intel Xeon).", "Our DFT code, HSE06 single point with band energies (24 atoms, 24 k-points, bands at 2 k-points): 49 s on 16 vCPUs (Intel Xeon).", "Our DFT code, r²SCAN single point with band energies (24 atoms, 90 k-points, bands at 4 k-points): 18 s on 4 vCPUs (Intel Xeon).", "Our DFT code, r²SCAN DFPT Γ-point phonons, permittivity and Born charges with their ground state (24 atoms, 36 k-points, further k-points of its own for the field's response): 1.9 min on 4 vCPUs (Intel Xeon 6975P-C).", "pydefect, finite-size charge corrections, 13 runs: 2 to 3 s each on 4 vCPUs (AMD EPYC), summing to 28 s.", "Its runs, timed or not, include those on the perfect crystal, and the semilocal search for the defect's structures."]}}